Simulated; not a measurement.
{"formula": "Hf2TaFe5B2", "space_group": "P4/mbm", "property": "orbital make-up of the electronic states", "method": {"name": "r²SCAN, with Löwdin's projections of the states", "program": "our DFT code", "known_error": "In our tests on 61 crystals, our DFT code and VASP agreed within 0.05 eV on a centre and 1 point on a share nine times in ten, but another choice of orbitals often changes a share by 10 to 60% of itself, and typically moves a centre by 0.1 eV, or by 0.3 for an early metal's d and 0.7 for a metal's p."}, "notes": ["Our DFT code projects the states on free atoms' orbitals, made orthogonal by Löwdin's method, and our own script averages over energy, so counts and shares are approximate.", "A shell's centre is the mean energy of the middle 80% of its filled states, over all its element's atoms, and its marks are the means around their 10% and 90% points. Its count includes its share of the bonds, so a formally empty shell has one too.", "Energies are from the Fermi level, and states are counted down to −12 eV, or −17 for Hf 5d, Ta 5d and B 2p. A shell may have gaps between its marks, so its centre is a mean and needn't be a level. Weight in a distant band can pull a mark far out, and the centre too.", "Densities of states are of both spins, and are converged to about 5%, except beside narrow peaks and in dips. Those at the Fermi level are averaged over about 0.1 eV, so beside a steep edge they take in its tail.", "The rest of the states lies in shells that aren't named, such as most elements' outer s, or in no orbital, as between the atoms. Most metals' empty p shells aren't projected on, so their neighbours' counts and shares take in part of that weight.", "These states are calculated without spin–orbit coupling, which would split Hf 5d and Ta 5d.", "The remaining notes are on the crystal's structure and ground state.", "r²SCAN puts the magnetic metals Cr, Fe and Co too low in energy beside many of their compounds, so one that has been made can seem unstable, most of all where that element is among its competing phases.", "r²SCAN can give a metal moments that are too large, or that the real one lacks, and can choose the wrong order."], "caution": "The crystal's structure or ground state is in some doubt; see the notes after the results.", "structure": {"cell": {"a": 8.859, "c": 2.998}, "sites": [["Hf", "4g", 0.1783, 0.6783, 0], ["Ta", "2a", 0, 0, 0], ["Fe", "2c", 0, 0.5, 0.5], ["Fe", "8j", 0.0644, 0.2241, 0.5], ["B", "4g", 0.3829, 0.8829, 0]], "relaxed_in": "r²SCAN", "starting_structure": "a calculated one from the Alexandria database"}, "values": {"filled_shells": {"Hf 5d": {"electrons_per_atom": 3.1, "centre_eV": -2.73, "lower_mark_eV": -6.0, "upper_mark_eV": -0.9}, "Ta 5d": {"electrons_per_atom": 4.0, "centre_eV": -2.81, "lower_mark_eV": -4.6, "upper_mark_eV": -1.4}, "Fe 3d": {"electrons_per_atom": 6.9, "centre_eV": -1.92, "lower_mark_eV": -4.1, "upper_mark_eV": -0.6}, "B 2p": {"electrons_per_atom": 2.7, "centre_eV": -3.95, "lower_mark_eV": -6.2, "upper_mark_eV": -1.5}}, "states_at_the_fermi_level_per_eV_per_atom": 0.17, "mean_states_per_eV_per_atom_in_ranges_from_the_fermi_level": {"−1.5 to 0 eV": 1.21, "−0.3 to 0 eV": 0.32, "0 to 0.3 eV": 0.25, "0 to 1.5 eV": 0.62}, "shares_at_the_fermi_level_percent": {"Fe 3d": 64, "Hf 5d": 12, "B 2p": 5, "Ta 5d": 3, "the rest": 16}, "states_at_the_fermi_level_per_eV_per_atom_of_its_element": {"Hf 5d": 0.097, "Ta 5d": 0.046, "Fe 3d": 0.21, "B 2p": 0.045}}, "ground_state": {"method": "r²SCAN", "program": "our DFT code", "energy_above_hull_meV_per_atom": 166, "magnetic_order": "ferromagnetic", "kind_of_order_is_decided_in_this_method": false}, "notes_on_the_results": {"notes": ["Within 1.5 eV of the Fermi level the density of states, per eV and atom and averaged over about 0.1 eV, is highest (1.76) at −1.20 eV. Within 1.5 eV of the Fermi level it is lowest (0.16) at +0.05 eV.", "The remaining notes are on the crystal's structure and ground state.", "The magnetic order is undecided, since the lowest states are too close to rank with confidence."]}, "run_times": {"this_property": ["Our DFT code, r²SCAN single point with density of states (20 atoms, 192 k-points, 1,408-point k-mesh for the density of states, spin-polarised): 3.8 min on 16 vCPUs (Intel Xeon)."]}}